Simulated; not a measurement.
{"formula": "Y3Si5", "space_group": "Fdd2", "property": "electron–phonon coupling and superconductivity", "method": {"name": "Harmonic phonons and their coupling to the electrons by linear response in r²SCAN, without spin–orbit coupling, and then the isotropic Eliashberg equations, with an assumed μ* of 0.13, the conventional value (arXiv:cond-mat/9604124), which we take at the phonons' root mean square energy", "program": "dft", "known_error": "In our tests on 39 superconductors it gave 0.3 to 5.5 times the measured transition temperature, and typically 1.3 times, on 20 its λ was typically 1.5 times the value inferred from experiment, and a few metals that hardly superconduct, or don't, got transitions of up to 12 K."}, "notes": ["The mesh of phonons stands for a supercell 12 Å wide. The electrons' smearing of 0.4 eV, with which the phonons were calculated, can hide a weak charge-density wave. For the sums over the Fermi surface, the phonons and their coupling were interpolated onto a much denser mesh.", "Our own script gets the gap at 0 K, which is Δ and not 2Δ, from the isotropic transition by Mitrović's fit, the coherence length from that gap, and the penetration depth from λ and the plasma energy, as means over directions for a crystal without defects."], "caution": "Some of these results are doubtful; see the notes after them.", "structure": {"cell": {"a": 5.658, "b": 16.945, "c": 13.466}, "sites": [["Y", "8a", 0, 0, 0], ["Y", "16b", -0.0002, 0.1687, 0.5046], ["Si", "8a", 0, 0, 0.4362], ["Si", "16b", 0.0135, 0.3358, 0.5867], ["Si", "16b", 0.0224, 0.1738, 0.9117]], "relaxed_in": "r²SCAN", "starting_structure": "a calculated one from the Alexandria database"}, "values": {"electron_phonon_coupling_lambda": 0.47, "lambda_by_the_element_that_moves": {"Y": 0.2, "Si": 0.27}, "three_lowest_branches_share_of_lambda_percent": 11, "most_strongly_coupled_share_of_the_zone_that_gives_half_of_lambda_percent": 46, "superconducting_temperature_K": 1.2, "superconducting_temperature_at_other_mu_star_K": {"0.10": 2.2, "0.16": 0.55}, "superconducting_temperature_anisotropic_K": 1.3, "superconducting_temperature_by_mcmillans_formula_K": 1.4, "superconducting_temperature_by_allen_and_dynes_formula_K": 1.4, "superconducting_gap_meV": 0.18, "gap_spread_percent": 31, "london_penetration_depth_nm": 94, "coherence_length_nm": 280, "sommerfeld_coefficient_with_phonon_enhancement_mJ_per_K2_per_mol_of_formula_units": 11, "states_of_both_spins_at_fermi_level_per_eV_per_atom": 0.41, "plasma_energy_eV": 2.6, "root_mean_square_fermi_speed_1e6_m_per_s": 0.35, "coupling_weighted_logarithmic_mean_phonon_energy_meV": 22, "coupling_weighted_root_mean_square_phonon_energy_meV": 27, "lambda_times_mean_square_phonon_energy_meV2": 340, "phonon_energy_below_which_half_of_lambda_lies_meV": 22, "highest_phonon_energy_meV": 51}, "ground_state": {"method": "r²SCAN", "program": "dft", "energy_above_hull_meV_per_atom": 7, "magnetic_order": "none"}, "notes_on_the_results": {"notes": ["The density of states is averaged over much less than 0.1 eV, and a mean over that range differs from it.", "The anisotropic transition temperature is from equations that let the gap vary over the Fermi surface, and follow the density of states away from the Fermi level. At a quarter of that temperature, the middle 90% of the states at the Fermi level have gaps of 0.16 to 0.22 meV, a spread of 31% of their mean.", "With an eighth of the points on the mesh for the Fermi surface, λ comes out within 1%, and the transition within 0.1 K. The full mesh's density of states is within 3% of the converged one. The phonons' own mesh wasn't refined. The phonons were calculated directly at none of the wavevectors that would double the primitive cell, so an instability there could be missed.", "The remaining notes are on the crystal's structure and ground state.", "The crystal lies 7 meV per atom above another structure of this formula, one from our own calculations in space group P-62c."]}, "run_times": {"this_property": ["r²SCAN single point (16 atoms, 32 k-points): 12 s on 4 vCPUs (Intel Xeon).", "r²SCAN single point (16 atoms, 324 k-points): 15 s on 16 vCPUs (Intel Xeon).", "r²SCAN relaxation (16 atoms, 160 k-points, 2 steps): 17 s on 16 vCPUs (Intel Xeon).", "r²SCAN DFPT electron–phonon coupling with its ground state, Boltzmann resistivity and Eliashberg equations (16 atoms, 243 k-points, 9-point q-mesh, 4,608-point fine k- and q-mesh): 2.2 h on 60 vCPUs (Intel Xeon).", "Together these used 132 vCPU-hours."]}}